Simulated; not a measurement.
{"formula": "KTlTcF6", "space_group": "P-31c", "property": "effective masses", "method": {"name": "r²SCAN without spin–orbit coupling or phonons, as the bare bands' conductivity masses, averaged over each edge's carriers at 300 K", "program": "The DFT code and BoltzTraP2 26.3.1"}, "notes": ["A carrier's mass is the harmonic mean over directions.", "The distance to the next band is the least at one k-point, among the states within 0.1 eV of the edge.", "Spin–orbit coupling on its heavy atoms can change the masses markedly.", "The moments are held in their order, which a real crystal may have lost at 300 K. Another order, even of nearly the same energy, can halve or double a heavy mass.", "Values are capped at 50 mₑ. A heavier mass is only rough, and the interpolation's noise can make it far too light.", "Coordinates of k are in the reciprocal axes of the conventional cell.", "The remaining notes are on the crystal's structure and ground state.", "r²SCAN can choose the wrong magnetic order, or give one to a crystal that really has none."], "caution": "Some of these results are doubtful; see the notes after them.", "values": {"electron_mass_mₑ": "over 50", "electron_masses_by_direction_mₑ": {"in the ab plane": "over 50", "along c": "over 50"}, "electron_density_of_states_mass_mₑ": 19, "effective_density_of_conduction_states_at_300_K_per_cm3": 2e+21, "conduction_bottom_at": "Γ", "distance_to_the_next_conduction_band_of_its_spin_eV": 0.0, "hole_mass_mₑ": 14, "hole_masses_by_direction_mₑ": {"in the ab plane": 9.7, "along c": "over 50"}, "hole_density_of_states_mass_mₑ": 14, "effective_density_of_valence_states_at_300_K_per_cm3": 1.3e+21, "valence_top_at": "near k = (0.34, 0.33, 0.31)", "distance_to_the_next_valence_band_of_its_spin_eV": 0.0}, "structure": {"cell": {"a": 6.438, "c": 9.394}, "sites": [["K", "2c", "1/3", "2/3", 0.25], ["Tl", "2b", 0, 0, 0], ["Tc", "2d", "2/3", "1/3", 0.25], ["F", "12i", 0.0814, 0.4166, 0.6347]], "relaxed_in": "r²SCAN", "starting_structure": "a calculated one from the Alexandria database"}, "ground_state": {"method": "r²SCAN", "program": "dft", "energy_above_hull_meV_per_atom": 38, "magnetic_order": "antiferromagnetic", "kind_of_order_is_decided_in_this_method": false}, "notes_on_the_results": {"notes": ["Electrons, whose edge lies at Γ: 55 mₑ in the ab plane and 68 along c, with a harmonic mean of 58. Their density-of-states mass, with all bands and valleys, is 18.7 mₑ. At the edge's own wavevector, the next band of its spin lies 0.07 eV higher. Among the states within 0.1 eV of the edge, that vertical distance falls to zero.", "Holes, whose edge lies at a point near k = (0.34, 0.33, 0.31): 9.73 mₑ in the ab plane and 120 along c, with a harmonic mean of 14.0. Their density-of-states mass, with all bands and valleys, is 13.6 mₑ. At the edge's own wavevector, the next band of its spin lies 0.12 eV lower. Among the states within 0.1 eV of the edge, that vertical distance falls to zero.", "The remaining notes are on the crystal's structure and ground state.", "The magnetic order is undecided, since the lowest states are too close to rank with confidence.", "The gap depends on the order: in r²SCAN and on the same k-points, another state, with a net moment of 3.0 μB per formula unit, has a gap that is 0.20 eV narrower.", "Without a U, the gap in r²SCAN of a compound with moments on an open d shell can be several times too narrow."], "on_the_method": {"known_error": "We have no test on magnets or on bands as narrow as its electrons' and holes', whose masses depend strongly on the functional, and whose real carriers often hop as small polarons."}}, "run_times": {"this_property": ["r²SCAN single point with band energies, 5 runs (18 atoms, 144 k-points, spin-polarised): from 20 s (bands at 1 k-point) to 2.8 min (bands at 320 k-points) on 16 vCPUs (Intel Xeon), summing to 6.6 min.", "BoltzTraP2, band interpolation and Boltzmann transport (18 atoms, 12 bands, 39 irreducible k-points): 5 s on 4 vCPUs (Intel Xeon).", "Together these used 1.8 vCPU-hours."]}}